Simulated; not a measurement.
{"formula": "CsCaYBr6", "space_group": "P-31c", "property": "spin–orbit splittings at the band edges", "method": {"name": "r²SCAN with spin–orbit coupling", "program": "dft", "known_error": "In our tests on 11 semiconductors with no atom heavier than tellurium, r²SCAN's split-off energies were typically 5% under the measured ones (in Carrier and Wei, arXiv:cond-mat/0403409), while its gaps are usually too narrow, and its spin splittings have had only one test against measurement (Sakano et al., arXiv:1205.3005)."}, "notes": ["The bands, and so the gap, were made self-consistent with spin–orbit coupling, with no atom moved.", "The crystal has an inversion, which with time reversal keeps every level twofold, so no band's spins are split.", "Coordinates of k are in the reciprocal axes of the conventional cell.", "The remaining notes are on the crystal's structure and ground state.", "The gap of a halide in r²SCAN+rVV10 is typically 25 to 35% too narrow, by our tests."], "structure": {"cell": {"a": 7.403, "c": 15.295}, "sites": [["Cs", "2b", 0, 0, 0], ["Ca", "2c", "1/3", "2/3", 0.25], ["Y", "2d", "2/3", "1/3", 0.25], ["Br", "12i", 0.0085, 0.3843, 0.6424]], "relaxed_in": "r²SCAN+rVV10", "starting_structure": "a calculated one from the Alexandria database"}, "values": {"r²SCAN_gap_without_the_coupling_eV": 5.11, "r²SCAN_gap_with_the_coupling_eV": 5.0, "valence_top_at": "Γ", "conduction_bottom_at": "near k = (0.29, 0.29, 0.5)", "valence_spin_splitting_meV": 0, "valence_spin_splitting_coefficient_α_eV_Å": 0, "conduction_spin_splitting_meV": 0, "conduction_spin_splitting_coefficient_α_eV_Å": 0}, "ground_state": {"method": "r²SCAN+rVV10", "program": "dft", "energy_above_hull_meV_per_atom": 29, "magnetic_order": "none"}, "notes_on_the_results": {"notes": ["Without the coupling, neither edge is a threefold level that lies clear of the other bands, so no split-off energy is given."]}, "run_times": {"this_property": ["r²SCAN single point, 2 runs (18 atoms): 15 s (18 k-points) and 27 s (75 k-points) on 4 vCPUs (Intel Xeon).", "r²SCAN single point with band energies, 2 runs (18 atoms, 18 k-points): 9 s (bands at 31 k-points) and 9 s (bands at 36 k-points) on 16 vCPUs (AMD EPYC).", "r²SCAN+SOC single point with band energies (18 atoms, 18 k-points, with a search for the band edges over many further k-points): 20 s on 16 vCPUs (AMD EPYC).", "Together these used 13 vCPU-minutes."]}}